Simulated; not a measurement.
{"formula": "LiCaGdS3", "space_group": "C2/m", "property": "relaxed structure and formation energy", "method": {"name": "r²SCAN", "program": "dft", "known_error": "On compounds other than oxides and halides in our tests, it missed measured formation enthalpies by 0.06 eV per atom and volumes by 1.6% on average. Its competing phases and elements may have used any of our builds. Put on one zero, their energies agreed within 0.13 meV per atom in nine of ten, but about one magnetic run in fifty ended in another state."}, "notes": ["A learned potential took the relaxation's first steps, and DFT finished it. No distortion of lower symmetry was looked for, except any that an order of spins or orbitals brings, so the crystal may be unstable against one.", "The hull is built from a list of measured and predicted phases of these elements, in the same method. Most of those were relaxed by a learned potential and then loosely by DFT, which in a few left the potential's cell as it was.", "A label such as S1 counts that element's sites, in the structure's order.", "Our list of phases has no other structure of this formula, so none was compared.", "The gap in r²SCAN is typically 20 to 30% too narrow, by our tests.", "r²SCAN can choose the wrong magnetic order, or give one to a crystal that really has none."], "values": {"formation_energy_eV_per_atom": -2.161, "energy_above_hull_meV_per_atom": 40, "cohesive_energy_eV_per_atom": 4.92, "band_gap_eV": 1.88, "gap_is_direct": false, "least_direct_gap_eV": 2.11, "density_g_per_cm3": 3.85, "volume_Å3_per_atom": 21.58, "magnetic_order": "antiferromagnetic", "kind_of_order_is_decided_in_this_method": true, "net_moment_μB_per_formula_unit": 0.0, "dimensions_of_bonding": 3, "is_polar": false, "nearest_neighbours_Å": {"Li–S": 2.43, "Gd–S": 2.71, "Ca–S": 2.89}, "neighbours": {"Li": "5 S at 2.43 to 2.94 Å", "Ca": "7 S at 2.89 to 3.18 Å", "Gd": "6 S at 2.71 to 2.78 Å [GdS₆ octahedron, angles 86 to 95°]", "S1": "2 Li at 2.43 Å (180° apart) and 4 Ca at 2.89 Å", "S2": "4 Li at 2.54 Å and 2 Gd at 2.73 Å", "S3": "1 Li at 2.71 Å, 3 Gd (1 at 2.76 and 2 at 2.78 Å) and 2 Ca at 2.97 Å", "S4": "2 Gd at 2.71 Å, 1 Li at 2.94 Å and 3 Ca (2 at 2.94 and 1 at 3.18 Å)"}, "shortest_distances_of_other_pairs_Å": {"Li–Li": 3.26, "Li–Gd": 3.71, "Li–Ca": 3.77, "Ca–Ca": 3.89, "Gd–Gd": 3.89}, "lowest_mixture_of_other_formulas": [{"formula": "LiGdS2", "space_group": "R-3m", "share_of_atoms": 0.667, "formation_energy_eV_per_atom": -2.071, "structure_is_from": "the Materials Project"}, {"formula": "CaS", "space_group": "Fm-3m", "share_of_atoms": 0.333, "formation_energy_eV_per_atom": -2.461, "structure_is_from": "the Materials Project"}], "energy_above_that_mixture_meV_per_atom": 40}, "structure": {"cell": {"a": 16.925, "b": 3.893, "c": 8.114, "beta": 104.29}, "sites": [["Li", "4i", -0.0017, 0, 0.6998], ["Ca", "4i", 0.3701, 0, 0.9355], ["Gd", "4i", 0.3338, 0, 0.4044], ["S", "2a", 0, 0, 0], ["S", "2d", 0, 0.5, 0.5], ["S", "4i", 0.166, 0, 0.3505], ["S", "4i", 0.1761, 0, 0.8325]], "relaxed_in": "r²SCAN", "before_relaxation": {"source": "a calculated one from the Open Quantum Materials Database", "space_group": "C2/m", "cell": {"a": 16.895, "b": 3.888, "c": 8.101, "beta": 104.52}, "sites": [["Li", "4i", 0.0012, 0, 0.7], ["Ca", "4i", 0.3707, 0, 0.9355], ["Gd", "4i", 0.3336, 0, 0.4047], ["S", "2a", 0, 0, 0], ["S", "2d", 0, 0.5, 0.5], ["S", "4i", 0.1655, 0, 0.3496], ["S", "4i", 0.1756, 0, 0.8326]]}}, "notes_on_the_results": {"notes": ["Through its 5 S, Li shares edges with 1 Li, 4 Ca and 4 Gd, and corners with 5 Li (Li–S–Li 100 to 180°), 1 Ca and 1 Gd. Through its 7 S, Ca shares faces with 2 Ca, edges with 4 Li, 3 Ca and 4 Gd, and corners with 1 Li, 2 Ca and 4 Gd. Through its 6 S, Gd shares edges with 4 Li, 4 Ca and 4 Gd, and corners with 1 Li, 4 Ca and 1 Gd (Gd–S–Gd 180°).", "The formation energy is relative to bcc Li, fcc Ca, ferromagnetic hcp Gd and orthorhombic S₈.", "The band gap is indirect, from Γ to the zone-boundary point k = (1, 0, 0). The least direct gap lies at the zone-boundary point k = (1, 0, 0). Here k is in the reciprocal axes of the conventional cell."]}, "run_times": {"relaxation_and_ground_state": ["The learned potential PET-OMat, first guess at the structure, which DFT may not use (12 atoms): 10 s on 4 vCPUs (AMD EPYC).", "r²SCAN single point, 11 runs (spin-polarised): from 14 s (12 atoms, 24 k-points, light settings) to 29 s (24 atoms, 12 k-points, light settings) on 4 vCPUs (Intel Xeon), summing to 3.9 min.", "r²SCAN single point, 4 runs (spin-polarised): from 16 s (24 atoms, 18 k-points, light settings) to 26 s (12 atoms, 160 k-points) on 16 vCPUs (Intel Xeon), summing to 80 s.", "r²SCAN relaxation (12 atoms, 36 k-points, spin-polarised, 6 steps): 21 s on 16 vCPUs (Intel Xeon).", "r²SCAN single point with band energies, 2 runs (12 atoms, 160 k-points, spin-polarised): 24 s (bands at 37 k-points) and 67 s (bands at 98 k-points) on 16 vCPUs (Intel Xeon).", "Together these used 67 vCPU-minutes."]}}